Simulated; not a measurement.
{"formula": "Cu2ZrTe3", "space_group": "C2/m", "property": "band gap", "method": {"name": "HSE06, without phonons or spin–orbit coupling, but for the values that name the coupling", "program": "dft", "known_error": "In our tests on nine compounds of Cu with an early transition metal, HSE06 was usually too wide, by 0.3 eV on average, and in two such oxides of Ag it was within 0.25."}, "notes": ["HSE06's band edges were sought on its k-mesh, at points where the ground state's bands lie at or near their edges, and where its own levels pointed to a narrower gap. So a place that symmetry doesn't fix is usually taken from those bands, and is only rough.", "The change that spin–orbit coupling makes to the gap is from HSE06 made self-consistent with it.", "Coordinates of k are in the reciprocal axes of the conventional cell.", "The remaining notes are on the crystal's structure and ground state.", "r²SCAN+rVV10 puts Cu's and Ag's filled d levels too high, so such a compound's gap is typically 0.6 to 1.1 eV too narrow, and can close."], "values": {"band_gap_eV": 0.3, "gap_type": "indirect", "valence_top_at": "Γ", "conduction_bottom_at": "zone-boundary point k = (0, 0, 0.5)", "least_direct_gap_eV": 0.52, "least_direct_gap_at": "near k = (0.18, 0, 0.12)", "band_gap_with_spin_orbit_eV": 0.18, "least_direct_gap_with_spin_orbit_eV": 0.42}, "structure": {"cell": {"a": 20.375, "b": 4.062, "c": 7.289, "beta": 98.83}, "sites": [["Cu", "4i", 0.0487, 0, 0.1482], ["Cu", "4i", 0.2857, 0, 0.576], ["Zr", "4i", 0.3539, 0, 0.9493], ["Te", "4i", 0.079, 0, 0.8171], ["Te", "4i", 0.2499, 0, 0.2204], ["Te", "4i", 0.4154, 0, 0.6372]], "relaxed_in": "r²SCAN+rVV10", "starting_structure": "a calculated one from the Materials Project"}, "ground_state": {"method": "r²SCAN+rVV10", "program": "dft", "energy_above_hull_meV_per_atom": 0, "band_gap_eV": 0.0, "band_gap_with_spin_orbit_eV": 0.0, "magnetic_order": "none"}, "run_times": {"this_property": ["HSE06 single point with band energies, 12 runs (12 atoms): from 21 s (15 k-points, bands at 3 k-points) to 74 s (64 k-points, bands at 11 k-points) on 16 vCPUs (AMD EPYC), summing to 8.8 min.", "HSE06 single point, 3 runs (12 atoms): from 39 s (15 k-points) to 3.3 min (64 k-points) on 16 vCPUs (AMD EPYC), summing to 5.0 min.", "HSE06+SOC single point with band energies, 3 runs (12 atoms, 36 k-points): from 3.0 min (bands at 3 k-points) to 5.0 min (bands at 11 k-points) on 32 vCPUs (AMD EPYC), summing to 12 min.", "Together these used 9.9 vCPU-hours."]}}